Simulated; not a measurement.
{"formula": "Mn5Al", "space_group": "C2/m", "property": "relaxed structure and formation energy", "method": {"name": "r²SCAN", "program": "dft", "known_error": "On magnetic metals in our tests, it missed measured formation enthalpies by 0.08 eV per atom and volumes by 2% on average. Its competing phases and elements may have used any of our builds. Put on one zero, their energies agreed within 0.13 meV per atom in nine of ten, but about one magnetic run in fifty ended in another state."}, "notes": ["A learned potential took the relaxation's first steps, and DFT finished it. No distortion of lower symmetry was looked for, except any that an order of spins or orbitals brings, so the crystal may be unstable against one.", "The hull is built from a list of measured and predicted phases of these elements, in the same method. Most of those were relaxed by a learned potential and then loosely by DFT, which in a few left the potential's cell as it was.", "In our tests the cohesive energies of 22 transition metals missed by 0.4 eV per atom on average, and a compound carries its elements' errors in proportion.", "The states at the Fermi level are averaged over about 0.1 eV.", "A label such as Mn1 counts that element's sites, in the structure's order.", "The formation energy is relative to antiferromagnetic δ-Mn (lower in r²SCAN than its usual form) and fcc Al.", "Our list of phases has no other structure of this formula, so none was compared.", "r²SCAN can give a metal moments that are too large, or that the real one lacks, and can choose the wrong order.", "r²SCAN's large moments on Mn made several metals' volumes over 5% too large in our tests."], "caution": "Some of these results are doubtful; see the notes after them.", "values": {"formation_energy_eV_per_atom": -0.116, "energy_above_hull_meV_per_atom": 8, "cohesive_energy_eV_per_atom": 3.4, "band_gap_eV": 0.0, "states_at_fermi_level_per_eV_per_atom": 0.52, "unenhanced_sommerfeld_coefficient_mJ_per_K2_per_mol_of_atoms": 1.23, "density_g_per_cm3": 5.8, "volume_Å3_per_atom": 14.4, "magnetic_order": "antiferromagnetic", "kind_of_order_is_decided_in_this_method": true, "net_moment_μB_per_formula_unit": 0.0, "dimensions_of_bonding": 3, "is_polar": false, "nearest_neighbours_Å": {"Mn–Mn": 2.51, "Mn–Al": 2.66}, "neighbours": {"Mn1": "2 Al at 2.66 Å and 12 Mn at 2.72 to 2.95 Å", "Mn2": "8 Mn at 2.53 to 2.94 Å and 3 Al (1 at 2.77 and 2 at 2.92 Å)", "Mn3": "8 Mn at 2.51 to 2.95 Å and 3 Al (2 at 2.76 and 1 at 2.90 Å)", "Al": "14 Mn at 2.66 to 2.92 Å"}, "lowest_mixture_of_other_formulas": [{"formula": "Mn3Al", "space_group": "I4/mmm", "share_of_atoms": 0.667, "formation_energy_eV_per_atom": -0.186, "structure_is_from": "our own calculations"}, {"formula": "Mn", "share_of_atoms": 0.333}], "energy_above_that_mixture_meV_per_atom": 8}, "structure": {"cell": {"a": 9.198, "b": 4.334, "c": 5.321, "beta": 125.44}, "sites": [["Mn", "2a", 0, 0, 0], ["Mn", "4i", 0.3364, 0, 0.622], ["Mn", "4i", 0.3296, 0, 0.1172], ["Al", "2c", 0, 0, 0.5]], "relaxed_in": "r²SCAN", "before_relaxation": {"source": "a calculated one from the Alexandria database", "space_group": "C2/m", "cell": {"a": 9.163, "b": 2.83, "c": 5.585, "beta": 107.18}, "sites": [["Mn", "2a", 0, 0, 0], ["Mn", "4i", 0.3231, 0, 0.6625], ["Mn", "4i", 0.3246, 0, 0.1559], ["Al", "2c", 0, 0, 0.5]]}}, "notes_on_the_results": {"notes": ["The crystal's relaxation moved far from the starting structure."]}, "run_times": {"relaxation_and_ground_state": ["The learned potential PET-OMat, first guess at the structure, which DFT may not use (6 atoms): 7 s on 4 vCPUs (Intel Xeon).", "r²SCAN single point (6 atoms, 144 k-points, spin-polarised): 1.9 min on 4 vCPUs (AMD EPYC).", "r²SCAN single point, 2 runs (6 atoms, spin-polarised, light settings): 2.1 min (800 k-points) and 2.2 min (784 k-points) on 16 vCPUs (AMD EPYC).", "r²SCAN relaxation, 16 runs (spin-polarised): from 9 s (6 atoms, 540 k-points, 2 steps) to 44 s (12 atoms, 240 k-points, 12 steps) on 16 vCPUs (AMD EPYC), summing to 6.4 min.", "r²SCAN single point, 12 runs (6 atoms, 576 k-points, spin-polarised, light settings): 14 to 31 s each on 4 vCPUs (AMD EPYC), summing to 4.0 min.", "r²SCAN single point, 36 runs (spin-polarised): from 6 s (6 atoms, 800 k-points, light settings) to 25 s (12 atoms, 588 k-points) on 16 vCPUs (AMD EPYC), summing to 6.3 min.", "r²SCAN single point with band energies (12 atoms, 588 k-points, bands at 366 k-points, spin-polarised): 40 s on 16 vCPUs (AMD EPYC).", "Together these used 5.1 vCPU-hours."]}}